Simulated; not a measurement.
{"property": "core-level binding energies and their shifts (XPS)", "surface": "β-Si₃N₄(0001) with 6.0 NH₂ and 6.0 NH per nm²", "species": "What this step leaves on the surface.", "step": "First ligand exchange, on β-Si₃N₄(0001) with 6.0 NH₂ and 6.0 NH per nm²: SiH₂Cl₂ binds at N–H and loses Cl as HCl", "equation": "N–H* + SiH₂Cl₂ → N–SiH₂Cl* + HCl", "notation": "A star marks what is bound to the surface.", "molecules": ["SiH₂Cl₂, dichlorosilane (DCS)", "HCl, hydrogen chloride"], "structure_from": "r²SCAN+rVV10 in our DFT code relaxed it, after a search with a learned potential. In that functional the step's energy is -0.03 eV, where a negative one is downhill. That doesn't show that the step occurs, and the product may have lower forms.", "series": ["Core levels after a step on several surfaces: SiH₂Cl₂ binds at X–H and loses Cl as HCl, changing the surface", "Core levels after a step on β-Si₃N₄(0001) with 6.0 NH₂ and 6.0 NH per nm²: SiH₂L₂ binds at N–H and loses L as HL, changing the ligand L", "Core levels after a step on β-Si₃N₄(0001) with 6.0 NH₂ and 6.0 NH per nm²: a precursor of Si binds at N–H and loses Cl as HCl, changing the rest of the precursor", "Core levels after a step on β-Si₃N₄(0001) with 6.0 NH₂ and 6.0 NH per nm²: SiH₂Cl₂ binds at N–H and loses L as HL, changing which ligand L reacts", "Core levels after a step on β-Si₃N₄(0001) with 6.0 NH₂ and 6.0 NH per nm²: SiH₂Cl₂ loses one Cl after another, the first as it arrives from the gas, changing the number of ligands already lost"], "slab": "The slab was cut from the bulk crystal, with five atomic planes. Its lowest layers are held at the bulk's places, and their cut bonds are capped with H. Its top was annealed with the learned potential PET-MAD-S 1.6, and r²SCAN+rVV10 then chose among several forms. Here its cell has 46 Si, 69 N, 46 H and Cl in all, on 1.50 nm², which makes 0.67 of the added species per nm². The crystal's own narrow channels run straight through the slab, to its held back.", "definition": "A binding energy is the energy that takes one electron out of that atom's core shell, with the other electrons relaxed and the nuclei held, as in the main line of an X-ray photoelectron spectrum (XPS). It counts from the clean face's vacuum level, with the substrate's own lines held where they are on the clean face, as spectra are aligned in practice. A measured spectrum counts from the sample's Fermi level, and so lies several eV lower, so it's the distances between the lines here, the substrate's included, that compare with one. A shift is this line less the other, so that a positive one is a higher binding energy. Its initial-state part is the change in the depth of the shell's Kohn–Sham level without a hole, and its final-state part is the rest, which is negative where the hole is better screened. Satellites, multiplets and vibrations are left out.", "method": "Plane-wave PAW DFT in VASP 6.6.1, in r²SCAN, HSE06 and PBEsol, all on that one structure, with a cutoff of 450 eV, real-space projectors, Gaussian smearing of 0.05 eV, the Γ point, and the Coulomb kernel cut off across the vacuum. The PAW files are Si_GW, N_GW, H and Cl_GW. Each energy is the difference of two self-consistent total energies, with and without the hole (ΔSCF). The hole is spherical and has no spin, and the rest of the core is frozen. The runs have no spin. The electron leaves the slab. Our own classical correction turns the thin slab, with a hole in every cell, into a thick solid with one hole. It treats the hole as a charge in a layered dielectric (after Komsa and Pasquarello, Phys. Rev. Lett. 110, 095505, 2013), whose permittivity is the slab's own answer to a field in r²SCAN. With a hole the bands' fillings are held, with few or no empty bands, so VASP's warnings of too few bands and of their order are expected. The energy is minimised until a step gains under 3 meV, or for at most 16 steps (twice, if those still gain over 30), in PBEsol from the ground state's orbitals, and then in each other functional from the last one's. That aims at the state which grows out of the ground state, though where the hole pulls an empty level down, electrons can drift into it. Charges are Bader's, from critic2, and count the hole's own. They're only a rough guide to a shift, since a hole makes its atom's basin swell, and the border between two atoms of one element moves easily. So a species' gain of Bader electrons overstates what the hole draws from the slab, most of all where its atom is bonded to the surface. A bond here is a distance within about 0.4 Å of the sum of two covalent radii. For H that is 0.3 Å, so a line's fragment may be named without an H that bridges to the surface.", "scale": "The calculation gives only differences, so each functional is made to match one measured line of each element, which no shift depends on: Si 2p3/2 at 107.1 eV in SiH4 gas (our estimate from the 107.3 eV that Ozaki et al., 2016 give for Si 2p, which we take for the doublet's centre); Cl 2p3/2 at 207.39 eV in HCl gas (as given by Beach, 1985); N 1s at 405.52 eV in NH3 gas (as given by Jana and Herbert, 2023).", "known_errors": "Our lab check was on OH, water and small molecules on oxides, half of them on TiO₂. r²SCAN missed 14 measured shifts between two lines of one element in one sample by 0.30 eV on average, or 11% of their mean size (HSE06 by 0.31 eV and PBEsol by 0.29 eV), and by 1.1 at most, and had the right sign in 14 of the 14 of 0.2 eV or more. It missed 4 distances between lines of unlike elements by 0.34 eV on average, or 0.16% (HSE06 by 0.26 eV and PBEsol by 0.53 eV), and by 0.5 at most. That met our own marks. It had no case like this one, with such a species on this sort of substrate, so these values' errors may be larger. On the molecules by which we chose the PAW files, r²SCAN's shifts differed on average from those of all-electron PySCF, whose whole core relaxes, by 0.18 eV for Si (7%; 6 molecules; 0.11 eV in the final-state part alone), 0.09 eV for Cl (3%; 7 molecules; 0.03 eV in the final-state part alone) and 0.04 eV for N (1%; 8 molecules; 0.02 eV in the final-state part alone). In tests on a few insulators and semiconductors, a line moved by 0.03 eV on average and 0.16 at most with the holes twice as far apart, at the same coverage (21 holes, in PBEsol); by 0.03 eV on average and 0.10 at most with a thicker slab (9 holes, in PBEsol); by 0.01 eV on average and 0.08 at most with a finer k-mesh (15 holes, in PBEsol); by 0.03 eV on average and 0.13 at most with a cutoff of 600 eV and exact projectors (9 holes, in r²SCAN). Between our thin slabs of one compound, the distance of the substrate's own lines from each other varies by up to about 0.4 eV (0.7 in SrTiO₃). No shift of a surface species from a free molecule was checked against measurements, and such a one also has the error of the face's vacuum level. The lines are for this coverage, and include the field of the species in the other cells. In three PBEsol tests outside metals, a quarter of the coverage moved a line by 0.14 to 0.37 eV, or 14 to 27% of the species' change to the vacuum level. A line also depends on its structure: bonds 0.02 Å shorter moved one molecule's Hf 4f by 0.22 eV.", "substrate": {"about": "Its own lines are of a hole on one atom near the clean slab's middle, which is only 4 Å under its outermost atoms, moved by their initial-state shifts to the mean of that element's atoms there.", "binding_energy_eV": {"Si 2p3/2": {"r²SCAN": 104.67, "HSE06": 104.68, "PBEsol": 104.55}, "N 1s": {"r²SCAN": 400.42, "HSE06": 400.44, "PBEsol": 400.55}}, "standard_deviation_of_those_atoms'_levels_in_r²SCAN_eV": {"Si": 0.05, "N": 0.1}, "electronic_permittivity_in_the_slab's_middle_in_r²SCAN": 4.1, "change_of_the_vacuum_level_from_the_clean_face's_in_r²SCAN_eV": 0.46}, "lines": [{"line": "Si 2p3/2", "atom": "Si1", "which_is": "Si in ClH2Si, bonded to 2 H and Cl, and to N of the surface", "atoms_like_it_with_itself": 1, "bond_lengths_ang": {"H": [1.48, 1.48], "Cl": [2.09], "surface N": [1.68]}, "height_over_the_clean_face's_outermost_heavy_atom_ang": 1.6, "binding_energy_eV": {"r²SCAN": 105.92, "HSE06": 105.97, "PBEsol": 105.78}, "shifts": [{"from": "the substrate's own line", "eV": {"r²SCAN": 1.25, "HSE06": 1.29, "PBEsol": 1.23}, "initial-state_part_in_r²SCAN_eV": 0.76, "final-state_part_in_r²SCAN_eV": 0.49}, {"from": "free SiH2Cl2's Si bonded to 2 H and 2 Cl", "eV": {"r²SCAN": -2.93, "HSE06": -2.92, "PBEsol": -2.96}, "initial-state_part_in_r²SCAN_eV": -1.76, "final-state_part_in_r²SCAN_eV": -1.17}], "in_r²SCAN": {"bader_charge_without_and_with_the_hole_e": [2.81, 2.27], "species'_gain_of_bader_electrons_with_the_hole": 0.38, "correction_for_the_hole's_images_already_included_eV": 2.31}}, {"line": "Cl 2p3/2", "atom": "Cl2", "which_is": "Cl in ClH2Si, bonded to Si", "atoms_like_it_with_itself": 1, "bond_lengths_ang": {"Si": [2.09]}, "height_over_the_clean_face's_outermost_heavy_atom_ang": 2.4, "binding_energy_eV": {"r²SCAN": 204.05, "HSE06": 204.03, "PBEsol": 204.01}, "shifts": [{"from": "free SiH2Cl2's Cl bonded to Si", "eV": {"r²SCAN": -2.4, "HSE06": -2.41, "PBEsol": -2.44}, "initial-state_part_in_r²SCAN_eV": -1.23, "final-state_part_in_r²SCAN_eV": -1.17}], "in_r²SCAN": {"bader_charge_without_and_with_the_hole_e": [-0.79, 0.01], "species'_gain_of_bader_electrons_with_the_hole": 0.16, "correction_for_the_hole's_images_already_included_eV": 2.4}}, {"line": "N 1s", "atom": "N3", "which_is": "surface N bonded to H and Si, and to Si of the species", "atoms_like_it_with_itself": 1, "bond_lengths_ang": {"H": [1.03], "Si": [1.74], "species Si": [1.68]}, "hydrogen_bonds": ["donated to N, 1.94 Å from the H"], "height_over_the_clean_face's_outermost_heavy_atom_ang": 0.0, "binding_energy_eV": {"r²SCAN": 401.65, "HSE06": 401.67, "PBEsol": 401.72}, "shifts": [{"from": "the substrate's own line", "eV": {"r²SCAN": 1.23, "HSE06": 1.23, "PBEsol": 1.17}, "initial-state_part_in_r²SCAN_eV": 0.77, "final-state_part_in_r²SCAN_eV": 0.46}], "in_r²SCAN": {"bader_charge_without_and_with_the_hole_e": [-2.03, -1.6], "correction_for_the_hole's_images_already_included_eV": 2.14}}], "agreement_of_the_functionals": {"shifts_whose_sign_they_agree_on": 4, "shifts_whose_sign_they_disagree_on": 0, "their_mean_span": "0.05 eV, or 3% of the shifts' mean size"}, "clean_face's_top_atoms'_binding_energies_in_r²SCAN_eV": ["N bonded to 2 H and Si, 0.0 Å deep: 402.16", "Si bonded to 4 N, 1.4 Å deep: 104.83", "N bonded to H and 2 Si, 1.5 Å deep: 400.95", "N bonded to 3 Si, 1.2 Å deep: 400.59", "Si bonded to 4 N, 2.9 Å deep: 104.71", "N bonded to 3 Si, 2.9 Å deep: 400.64"], "structure": {"about": "In Å, with z along the outward normal. The atoms with lines are numbered, and the rest of the species and the slab's nearest atoms follow.", "cell_ang": [[13.158, 0.0, 0.0], [-6.579, 11.395, 0.0], [0.0, 0.0, 21.0]], "atoms": ["Si1 0.00 0.00 0.00", "Cl2 -1.80 0.66 0.83", "N3 -0.12 -0.45 -1.62", "H 0.93 1.14 0.20", "H 0.41 -1.17 0.81", "H -0.28 -1.44 -1.80", "Si -0.59 0.47 -3.02", "H 1.78 2.89 -0.75", "H 2.10 0.07 -2.39", "N 0.07 2.05 -2.83", "N 0.08 -2.84 -3.09", "H 0.87 -2.95 -2.45", "H -1.57 2.99 -0.75", "N -2.28 0.67 -3.09", "N -0.17 -0.38 -4.47", "H -3.40 -0.41 -1.42", "N 2.22 3.18 -1.61", "N 2.44 0.70 -3.10", "H -2.63 1.33 -2.40", "Si 0.56 -1.95 -4.48", "Si 1.78 2.28 -3.00", "H 3.99 0.33 -1.44"]}, "run_times": ["the ground state of a slab in VASP, in PBEsol and then r²SCAN and then HSE06, with its answer to a field (162 atoms): 2,089 s on 16 vCPUs (AMD EPYC).", "a core hole of a slab in VASP, in PBEsol and then r²SCAN and then HSE06, 3 runs (162 atoms): 883 to 1,242 s each on 16 vCPUs (AMD EPYC)."]}